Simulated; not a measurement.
{"formula": "RaGdFe2O5", "space_group": "P4/mmm", "property": "magnetic ground state among collinear orders", "method": {"name": "r²SCAN+U (U = 2.5 eV on Fe)", "program": "dft", "known_error": "On oxides and halides with a U in our tests, it told rightly whether a magnet has a net moment or is an antiferromagnet in 158 of 184, missed measured ordered moments by 0.3 μB on average, and gave an order to 10 of 11 that really have none."}, "notes": ["The moments are spins alone, and a site's is that within a sphere whose radius is about 0.4 of its atom's shortest bond.", "The values with spin–orbit coupling rest on a further run, with no atom moved and the spins started along c. All the others leave it out.", "Nearly all the compounds of Ra from which the hull is built are copies of like elements' compounds, so a missing competing phase is likelier than usual.", "In our tests on oxides, the gap in r²SCAN with a U missed measured ones by 0.5 eV on average, and was about as often too wide as too narrow."], "caution": "Some of these results are doubtful; see the notes after them.", "values": {"magnetic_order": "antiferromagnetic", "kind_of_order_is_decided_in_this_method": true, "net_moment_μB_per_formula_unit": 0.0, "site_moments_μB": {"Gd": [6.9, -6.9], "Fe": [3.69, -3.69]}, "with_spin_orbit": {"sizes_of_spin_moments_μB": {"Gd": 6.87, "Fe": 3.69}}, "without_it_on_the_same_k_points": {"sizes_of_spin_moments_μB": {"Gd": 6.9, "Fe": 3.69}}, "list_of_orders": [{"order": "spins opposed in none of the Fe–Fe pairs at 3.54 Å, all at 3.98 Å and none at 4.09 Å", "energy_meV_per_magnetic_atom": -75}, {"order": "the ground state's order (spins opposed in none of the Fe–Fe pairs at 3.54 Å, all at 3.98 Å and all at 4.09 Å)", "energy_meV_per_magnetic_atom": -73}, {"order": "spins opposed in all of the Fe–Fe pairs at 3.54 Å, all at 3.98 Å and none at 4.09 Å", "energy_meV_per_magnetic_atom": -62}, {"order": "spins opposed in none of the Fe–Fe pairs at 3.54 Å, half at 3.98 Å and none at 4.09 Å", "energy_meV_per_magnetic_atom": -48}, {"order": "Fe opposed to Gd", "energy_meV_per_magnetic_atom": -8.9}, {"order": "parallel spins", "energy_meV_per_magnetic_atom": 0}]}, "structure": {"cell": {"a": 3.974, "c": 7.57}, "sites": [["Ra", "1a", 0, 0, 0], ["Gd", "1b", 0, 0, 0.5], ["Fe", "2h", 0.5, 0.5, 0.2713], ["O", "1c", 0.5, 0.5, 0], ["O", "4i", 0, 0.5, 0.3108]], "relaxed_in": "r²SCAN+U (U = 2.5 eV on Fe)", "starting_structure": "a guess, made by putting other elements into another crystal's structure, with its cell estimated from like compounds, by learned potentials and a fit to DFT's volumes"}, "ground_state": {"method": "r²SCAN+U", "program": "dft", "energy_above_hull_meV_per_atom": 24}, "notes_on_the_results": {"notes": ["By their coarse meshes of k-points, the list's energies can be several meV off.", "The lowest calculated mixture of competing phases rests on the fitted energy of Fe, with which that metal's compounds are usually off by 0.1 eV for each of its atoms, and seldom by over 0.3. Alloys and other metal-rich compounds of Fe are left out in r²SCAN+U, and one of them might lower the mixture.", "Fe spins are parallel out to 3.46 Å, and opposed in all of the Fe–Fe pairs at 3.97 Å and in all at 4.11 Å. Gd spins are opposed in all of the Gd–Gd pairs at 3.97 Å and in none at 5.62 Å. The pairs of Fe spins that O bridges at over 140° are Fe–O–Fe at 3.97 Å (163°) and 4.11 Å (180°), all opposed.", "This is the lowest state found from 14 collinear starts. The list's distances and energies, per Gd or Fe atom, are from rougher runs with fewer k-points, on the structure relaxed from parallel spins. With the two compared states relaxed and with the full k-points, this state lies 78 meV per Gd or Fe atom below parallel spins. The order that is lowest in the list has no final run to set against this one, so the pattern of the opposed spins is in doubt. The list leaves out further states, from −38 up. In the list, the states at −75, −48, −8.9 and 0 are metals."]}}